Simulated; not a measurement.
{"formula": "MgSeO4", "space_group": "Pnma", "property": "point defect", "of": {"defect": "Dy on Mg's site"}, "method": {"name": "HSE06 supercell at one k-point, with the atoms held where r²SCAN left them after a search in PBEsol, and corrected for its size, with the 4f electrons of Dy held in the core, as many as Dy³⁺ has", "program": "VASP 6.6.1, with our DFT code for the band gap and the permittivities, and pydefect 0.10.1 for the correction", "known_error": "This sort of defect wasn't checked systematically, but donors' levels deeper than 0.1 eV were 0.3 eV from measured ones on average, and anion vacancies' 0.5 eV; any level at which the 4f shell of Dy gains or loses an electron is missing, and so is any charge that needs one."}, "notes": ["Charges from +1 to −1 were calculated, in a supercell of 96 atoms whose images lie 11.3 Å apart. There, at one mean-value k-point, away from Γ, VASP relaxed eleven defect structures with PBEsol, and then, with r²SCAN, the best at each charge that the defect held. A relaxation stops, often at its first step in the second functional, once it is predicted to gain under 4 meV more in the first or 8 meV in the second, and that gain is counted. One that runs out of steps may have up to 50 meV left. The size correction (after Kumagai and Oba) uses a static permittivity of 7.2 to 8.5 by axis.", "The 4f electrons of Dy are held in the core, so any band edge, level or trapping that they would bring is left out.", "This Dy has its usual valence at a charge of +1, so at −1 the last electrons may be trapped on the host's atoms beside it. Only the nearest neighbours are listed, so longer bonds may be left out.", "The remaining notes are on the crystal's structure and ground state.", "The gap in r²SCAN is typically 20 to 30% too narrow, by our tests."], "caution": "Some of these results are doubtful; see the notes after them.", "values": {"host_band_gap_eV": 5.63, "stable_charges": [1, -1], "further_charges_may_be_stable": true, "transition_levels": [{"charges": "+1/-1", "above_valence_band_eV": 4.48, "below_conduction_band_eV": 1.15}]}, "structure": {"cell": {"a": 9.035, "b": 6.712, "c": 4.918}, "sites": [["Mg", "4a", 0, 0, 0], ["Se", "4c", 0.1808, 0.25, 0.4756], ["O", "4c", 0.1219, 0.25, 0.7941], ["O", "4c", 0.3644, 0.25, 0.4444], ["O", "8d", 0.1247, 0.0467, 0.3281]], "relaxed_in": "r²SCAN", "starting_structure": "a calculated one from the Materials Project"}, "ground_state": {"method": "r²SCAN", "program": "our DFT code", "energy_above_hull_meV_per_atom": 0, "magnetic_order": "none"}, "notes_on_the_results": {"notes": ["VASP then ran HSE06 on three of the defect's structures and on the perfect cell, with the atoms held. Those are the states that were stable in r²SCAN or might become so, and the hybrid hasn't tested any other charge. The valence-band top is the perfect cell's highest level, moved by r²SCAN's step from its k-point to the true top, and the gap of 5.6 eV is HSE06's by our DFT code.", "As the Fermi level rises through the gap, the defect's charge goes from +1 to −1. (+1/−1) lies 4.48 eV above the valence-band top and 1.15 eV below the conduction-band bottom. It takes more than one electron at once, but there the charge 0 lies 0.06 eV higher, so near that a negative U isn't shown.", "Counting from the valence-band top, the study from r²SCAN's energies, in the same gap, has (+1/0) at 3.64 eV; (0/−1) unsettled at 4.96 eV. That study's energy at a charge of 0 isn't plain r²SCAN's, whose self-interaction tends to spread a carrier. The trapped electron's energy is taken from its orbital, as calculated in the same structure without that carrier. Not all of that study's levels are settled.", "At a charge of +1, it has 6 O at 2.19 to 2.33 Å, where Mg had 6 O at 1.99 to 2.25 Å. At a charge of −1, it has 5 O at 2.01 to 2.33 Å, where Mg had 6 O at 1.99 to 2.25 Å (of which 1 O is now 2.77 Å away), and lies 0.5 Å off the site, and 3 O atoms have moved 0.6 to 0.7 Å off their sites.", "At a charge of −1, HSE06 leaves a force of 0.8 eV/Å, net of any in the perfect cell, on an atom, so that state might gain up to some tenths of an eV by relaxing. With self-interaction taken out, the study in r²SCAN traps an electron 1.98 eV from the conduction-band bottom, at a charge of 0. Methods can differ by half an eV or more on such a carrier, even on one structure.", "HSE06 often makes so wide a gap too narrow, by a few tenths of an eV or, in the widest, by over 2 eV, so levels may lie further from one edge or both than is given, and one just inside the true gap may be missed.", "Another form of this crystal is 2 meV per atom lower, so this one may be unstable to a distortion that this supercell can't hold."]}, "run_times": {"this_property": ["Our DFT code, r²SCAN single point (24 atoms, 36 k-points): 13 s on 4 vCPUs (AMD EPYC).", "Our DFT code, HSE06 single point with band energies (24 atoms, 16 k-points, bands at 2 k-points): 80 s on 16 vCPUs (AMD EPYC).", "Our DFT code, r²SCAN single point with band energies (24 atoms, 90 k-points, bands at 4 k-points): 21 s on 4 vCPUs (AMD EPYC).", "Our DFT code, r²SCAN DFPT Γ-point phonons, permittivity and Born charges with their ground state (24 atoms, 36 k-points, further k-points of its own for the field's response): 57 s on 16 vCPUs (AMD EPYC).", "pydefect, finite-size charge corrections, 16 runs: 2 to 5 s each on 4 vCPUs, summing to 51 s.", "Its runs, timed or not, include those on the perfect crystal, and the semilocal search for the defect's structures."]}}